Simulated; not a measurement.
{"formula": "La2Ni3RuP4", "space_group": "P-4m2", "property": "electric field gradients and quadrupole couplings", "method": {"name": "r²SCAN", "program": "our DFT code", "known_error": "In our tests on 74 crystals, none a known magnet or with a U, 83 quadrupole couplings lay typically 10% from the measured ones, but small ones can be far off, and in four salts with nearly degenerate d orbitals Fe's Mössbauer splittings were mostly 1.6 to 3 times too large."}, "notes": ["The gradients are for atoms at rest. Vzz is the tensor's principal value of largest size. A coupling is the size of eQVzz/h, for the isotope's tabulated quadrupole moment Q (Stone, IAEA, INDC(NDS)-0833, 2021). A site's number counts its element's sites in the structure's order.", "The gradients are those of the magnetic state, whose order, uneven filling of the orbitals or slight distortion can give a site a gradient or an asymmetry that the structure's symmetry forbids. Where it makes a site's atoms differ, the largest is given. An NQR line leaves out the hyperfine field of that order, which would split it."], "caution": "Some of these results are doubtful; see the notes after them.", "values": {"sites": {"La": {"Vzz_1e21_V_per_m2": 2.32, "asymmetry": 0.56, "Vzz_axis": "at right angles to c", "isotope": "139La", "quadrupole_coupling_size_MHz": 11.5, "highest_NQR_line_MHz": 2.39}, "Ni1": {"Vzz_1e21_V_per_m2": -2.76, "asymmetry": 0.0, "isotope": "61Ni", "quadrupole_coupling_size_MHz": 10.8, "highest_NQR_line_MHz": 5.41}, "Ni2": {"Vzz_1e21_V_per_m2": -1.07, "asymmetry": 0.82, "isotope": "61Ni", "quadrupole_coupling_size_MHz": 4.19, "highest_NQR_line_MHz": 2.32}, "Ru": {"Vzz_1e21_V_per_m2": -7.95, "asymmetry": 0.0, "isotope": "101Ru", "quadrupole_coupling_size_MHz": 88.4, "highest_NQR_line_MHz": 26.5}, "P1": {"Vzz_1e21_V_per_m2": -5.64, "asymmetry": 0.0}, "P2": {"Vzz_1e21_V_per_m2": -5.26, "asymmetry": 0.0}, "P3": {"Vzz_1e21_V_per_m2": -1.66, "asymmetry": 0.18}}}, "structure": {"cell": {"a": 4.085, "c": 9.446}, "sites": [["La", "2g", 0, 0.5, 0.2594], ["Ni", "1a", 0, 0, 0], ["Ni", "2g", 0, 0.5, 0.6081], ["Ru", "1b", 0.5, 0.5, 0], ["P", "1c", 0.5, 0.5, 0.5], ["P", "1d", 0, 0, 0.5], ["P", "2g", 0, 0.5, 0.8669]], "relaxed_in": "r²SCAN", "starting_structure": "a calculated one from the Alexandria database"}, "ground_state": {"method": "r²SCAN", "program": "our DFT code", "energy_above_hull_meV_per_atom": 61, "magnetic_order": "ferromagnetic", "kind_of_order_is_decided_in_this_method": false}, "notes_on_the_results": {"notes": ["The gradient at Ni1 and Ni2 is less sure than the known error says. In our repeats of gradients over 0.3 × 10²¹ V/m² that passed our other checks, our DFT code's and VASP's sizes differed by over a quarter at 17 of 48 sites of Ni and 12 of 44 of Ir, against 4% of all others.", "At Ni1, Ni2, Ru, P1, P2 and P3, a coarser mesh of k-points may change the gradient by up to a quarter, or by 0.04 × 10²¹ V/m² where it is small.", "Where the asymmetry is near 1, Vzz's sign and axis say little.", "The remaining notes are on the crystal's structure and ground state.", "The magnetic order is undecided, since the lowest states are too close to rank with confidence. DFT often gives a metal weak moments that the real one lacks, so this one's may not be real."]}, "run_times": {"this_property": ["Our DFT code, r²SCAN single point with electric field gradients, 2 runs (10 atoms, spin-polarised): 49 s (1,210 k-points) and 1.7 min (2,352 k-points) on 16 vCPUs (AMD EPYC)."]}}